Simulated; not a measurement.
{"title": "On Ni(111) with an adatom, one Ni atom takes 2 tfac", "sort": "ligands on a metal's adatom", "process": "A model of a step in thermal atomic layer etching. Materials and reagents are varied systematically, so this pair needn't be a known or workable etch.", "surface": "Ni(111) with an adatom. The reacting atom is the added Ni. It starts with 3 Ni as neighbours.", "notation": "Each energy is that of its equation's right side less the left, so it's negative where energy is released. What isn't in square brackets is a gas. tfac is trifluoroacetylacetonate.", "series": [{"series": "On metals with an adatom, a metal atom takes 2 tfac", "what_changes": "the surface", "here": "Ni(111) with an adatom"}, {"series": "On a face-centred cubic metal's (111) face with an adatom, a metal atom takes 2 tfac", "what_changes": "the metal", "here": "Ni"}, {"series": "On Ni(111) with an adatom, one Ni atom takes 2 of an anionic ligand", "what_changes": "the ligand", "here": "tfac"}, {"series": "On Ni(111) with an adatom, one Ni atom takes one tfac after another", "what_changes": "their number", "here": 2}], "method": {"slab": "The slab was cut from the crystal at r²SCAN+rVV10's lattice, with 3 atomic layers, of which the lowest is held at the bulk's places. One further atom sits where the crystal would go on. For this record DFT relaxed all but the 25 held atoms of the slab's 76 (Ni₇₆), in a periodic cell of 12.25 by 12.25 Å at 60° (1.30 nm²) that is 25 Å high.", "dft": "Plane-wave PAW DFT in our DFT code, with a cutoff of 570 eV (around which the plane waves fade out), a 3×3 mesh of k-points centred on Γ, Gaussian smearing of 0.1 eV and a dipole correction. Each gas is one molecule in a box, at the same cutoff. Structures were converged on r²SCAN+rVV10's own forces, to 0.03 eV/Å unless a doubt says otherwise, by our optimiser, in which a learned potential only chooses the next point. Each energy is then a single point with a search for lower electronic states, magnetic ones included. That search keeps the metal's magnetic order.", "search": "Each changed surface was searched with the potential PET-MAD-S 1.6, learned from r²SCAN without spin, with D3(BJ) added, in 144 relaxations from random starts, short hot dynamics and ligands placed anew. The lowest forms were then annealed and ranked again by a second learned potential, for further starts. Only forms in which every ligand is whole and bonded to the reacting atom, and no other metal atom has moved by over 1.6 Å, were counted. Each ligand also had to be no more than 0.3 Å further from the adatom than from the terrace. Molecules' shapes and spins were searched with the learned potential OrbMol-v2. DFT relaxed the lowest one or few of each, and its own lowest is given. A lower form may exist.", "crystal": "The bulk crystal is Ni in the space group Fm-3m, relaxed in r²SCAN+rVV10, with a 23×23×23 mesh of k-points."}, "known_errors": ["This sort of step hasn't been checked against measurements on surfaces.", "A search with twice the effort and another seed led DFT to a form of one of the changed surfaces over 0.1 eV lower in 11 of 46 repeated cases (by up to 1.33 eV). Those repeats were made without any deeper search. On halides, slabs with 1.5 to 2.1 times the atoms changed 12 cases' energies by 0.076 eV on average (2.1% of their mean size), and by at most 0.22. VASP, on the same structures and where it found the same total moments, changed 26 cases' energies by 0.035 eV on average (1.3% of their mean size), and by at most 0.18. A finer k-mesh changed 24 cases' energies by 0.007 eV on average (0.2% of their mean size), and by at most 0.08.", "Molecules and crystals passed our check of the changes between like cases, against measured or tabulated enthalpies, which include the vibrations that these energies lack. r²SCAN+rVV10's mean errors, with their shares of the enthalpies' mean size, were 0.17 eV (5%) for 19 sublimations of halides, 0.10 eV (9%) for 13 gaseous dimers and adducts, 0.31 eV (33%) for 9 gas reactions that each exchange two to four F for Cl (half of it from InF₃ alone) and 0.33 eV (35%) for 4 reactions that form gaseous acetylacetonates. In the first two groups its values mostly lie above the enthalpies. On r²SCAN+rVV10's structures the four shares were 4, 8, 50 and 52% in HSE06-D3(BJ); 11, 10, 39 and 46% in rev-vdW-DF2; 43, 42, 41 and 53% in RPBE; 4, 5, 35 and 24% in ωB97M-V.", "Energies are electronic ones, extrapolated to no smearing, with no zero-point, thermal or entropy terms and no spin–orbit coupling. They hold for this slab and coverage, and the slab's size wasn't varied for this case.", "These are differences between minima. No barrier was calculated, nor any decomposition of the ligands, and each gas is the one written molecule, though some would condense or form larger ones."], "doubts": ["Some of these results are doubtful; see the notes after them."], "values": [{"quantity": "energy to take up the last ligand from its acid", "definition": "[the surface with 1 tfac on its Ni atom] + Htfac → [the surface with 2 tfac on its Ni atom] + 0.5 H₂", "eV": {"r²SCAN+rVV10": -2.47, "rev-vdW-DF2": -1.48, "RPBE": 1.04}}, {"quantity": "energy for the atom to leave with its ligands", "definition": "[the surface with 2 tfac on its Ni atom] → [the surface without its Ni atom] + Ni(tfac)₂", "eV": {"r²SCAN+rVV10": 3.6, "rev-vdW-DF2": 2.2, "RPBE": -1.87}}, {"quantity": "energy of the whole removal from this site", "definition": "[the starting surface] + 2 Htfac → [the surface without its Ni atom] + Ni(tfac)₂ + H₂", "eV": {"r²SCAN+rVV10": -0.99, "rev-vdW-DF2": -0.64, "RPBE": -0.41}}, {"quantity": "energy of the whole removal from the bulk crystal", "definition": "[one Ni atom's share of the bulk crystal] + 2 Htfac → Ni(tfac)₂ + H₂", "eV": {"r²SCAN+rVV10": 0.31, "rev-vdW-DF2": 0.5, "RPBE": 0.59}}], "notes": ["In the surface with 2 tfac on its Ni atom one tfac has a Bader charge of -1.4, so the surface has reduced it, and it's no longer a plain singly charged anion.", "For Ni(tfac)₂, a form whose total moment is 2 μB larger lies only 0.23 eV higher in r²SCAN+rVV10. The other methods didn't calculate it."], "states": {"about": "All of these are r²SCAN+rVV10's, unless a key names another method. An atom's number is its place in the cell, and a bonded neighbour is any atom within about 1.3 times the sum of the covalent radii. Atoms' moments are Hirshfeld's. Where a molecule has no bound empty level, its LUMO is a state of its box. A d band's centre is taken from 10 eV below the Fermi level to 5 eV above. The dipole is the whole cell's, and is positive where its positive end is on top. Numbers differ from state to state. Positions are those of the reacting atom, its ligands and their bonded neighbours, or of the atoms around a vacancy, with the vacuum along +z.", "each": [{"state": "the starting surface", "formula": "Ni₇₆", "bonded_neighbours_Å": {"Ni76": "Ni68 2.29, Ni63 2.29, Ni64 2.29"}, "bonds_that_tie_it_to_the_surface_Å": {"Ni76": [2.29, 2.29, 2.29]}, "bader_charges_e": {"Ni76": 0.11}, "moments_muB": {"cell": 57.76, "Ni76": 0.97}, "work_function_eV": 4.6, "d_band_centres_from_the_fermi_level_eV": {"Ni76": -1.44}, "cell's_moment_by_method_muB": {"r²SCAN+rVV10": 57.8, "rev-vdW-DF2": 52.6, "RPBE": 52.8}, "dipole_e_Å": 0.22, "positions_Å": "Ni63 7.34 4.24 9.96; Ni64 9.81 4.24 9.96; Ni68 8.58 6.38 9.96; Ni76 8.57 4.95 11.76"}, {"state": "the surface with 1 tfac on its Ni atom", "formula": "Ni₇₆C₅H₄O₂F₃", "other_starts_relaxed_by_dft_lie_higher_by_eV": [0.0, 0.0, 0.04, 0.12], "bonded_neighbours_Å": {"Ni76": "O86 1.91, O77 1.93, Ni64 2.25, Ni63 2.39, Ni59 2.74, Ni68 2.76"}, "bonds_that_tie_it_to_the_surface_Å": {"Ni76": [2.25, 2.39, 2.74, 2.76]}, "ligands'_bonds_to_metal_atoms_Å": ["tfac: O77–Ni68 2.03, O77–Ni76 1.93, C78–Ni69 1.95, C83–Ni65 2.19, O86–Ni76 1.91"], "rise_from_its_starting_place_Å": 0.05, "bader_charges_e": {"Ni76": 0.65, "O77": -1.1, "O86": -1.19, "sum over the ligands": -1.14}, "moments_muB": {"cell": 57.36, "Ni76": 1.13, "O77": 0.04, "O86": 0.04}, "work_function_eV": 4.64, "d_band_centres_from_the_fermi_level_eV": {"Ni76": -1.84}, "dipole_e_Å": 0.2}, {"state": "the surface with 2 tfac on its Ni atom", "formula": "Ni₇₆C₁₀H₈O₄F₆", "other_starts_relaxed_by_dft_lie_higher_by_eV": [0.01, 0.08, 0.09], "bonded_neighbours_Å": {"Ni76": "O86 1.93, O91 1.93, O77 2.02, O100 2.04, Ni68 2.45, Ni64 2.46"}, "bonds_that_tie_it_to_the_surface_Å": {"Ni76": [2.45, 2.46]}, "ligands'_bonds_to_metal_atoms_Å": ["tfac: O77–Ni68 2.03, O77–Ni76 2.02, C78–Ni72 1.97, C83–Ni73 2.09, C84–Ni73 2.13, O86–Ni69 2.05, O86–Ni76 1.93", "tfac: O91–Ni63 2.05, O91–Ni76 1.93, C92–Ni59 1.98, C97–Ni59 2.14, C98–Ni60 2.01, O100–Ni64 2.06, O100–Ni65 2.20, O100–Ni76 2.04"], "rise_from_its_starting_place_Å": 0.24, "bader_charges_e": {"Ni76": 0.99, "O77": -1.12, "O86": -1.17, "O91": -1.13, "O100": -1.14, "sum over the ligands": -2.74}, "moments_muB": {"cell": 57.14, "Ni76": 1.2, "O77": 0.05, "O86": 0.02, "O91": 0.02, "O100": 0.04}, "work_function_eV": 4.4, "d_band_centres_from_the_fermi_level_eV": {"Ni76": -1.94}, "cell's_moment_by_method_muB": {"r²SCAN+rVV10": 57.1, "rev-vdW-DF2": 51.4, "RPBE": 51.9}, "dipole_e_Å": 0.37, "positions_Å": "Ni59 8.56 2.04 10.09; Ni60 11.02 2.07 10.06; Ni63 7.36 4.16 10.05; Ni64 9.88 4.25 9.87; Ni65 12.26 4.25 10.02; Ni68 8.53 6.35 9.89; Ni69 11.03 6.44 10.04; Ni72 7.34 8.52 10.04; Ni73 9.81 8.56 10.07; Ni76 9.24 5.32 12.00; O77 7.68 6.56 11.71; C78 7.68 7.93 11.89; C79 6.69 8.32 12.96; F80 6.60 9.66 13.11; F81 5.45 7.86 12.72; F82 7.06 7.82 14.16; C83 8.97 8.61 11.99; C84 10.27 8.04 12.08; C85 11.37 8.84 12.73; O86 10.55 6.73 12.01; H87 8.91 9.63 12.36; H88 12.35 8.59 12.29; H89 11.21 9.91 12.65; H90 11.42 8.56 13.79; O91 7.95 3.87 12.00; C92 8.28 2.56 11.97; C93 7.32 1.78 12.86; F94 7.48 2.13 14.15; F95 7.49 0.44 12.78; F96 6.03 2.04 12.55; C97 9.63 2.02 11.94; C98 10.87 2.75 11.95; C99 11.96 2.33 12.89; O100 10.83 4.09 11.69; H101 9.71 1.01 12.35; H102 11.74 2.72 13.89; H103 12.92 2.75 12.58; H104 12.05 1.25 12.94"}, {"state": "Htfac", "formula": "C₅H₅O₂F₃", "bonded_neighbours_Å": {"H1": "O11 1.02"}, "bader_charges_e": {"H1": 0.65, "O11": -1.19}}, {"state": "H₂", "formula": "H₂", "bonded_neighbours_Å": {"H1": "H2 0.74"}, "bader_charges_e": {"H1": 0.0, "H2": 0.0}}, {"state": "the surface without its Ni atom", "formula": "Ni₇₅", "moments_muB": {"cell": 57.36}, "work_function_eV": 4.89, "dipole_e_Å": 0.0}, {"state": "Ni(tfac)₂", "formula": "NiC₁₀H₈O₄F₆", "other_starts_relaxed_by_dft_lie_higher_by_eV": [0.23], "bonded_neighbours_Å": {"Ni1": "O2 1.82, O16 1.82, O11 1.83, O25 1.83"}, "bader_charges_e": {"Ni1": 1.14, "O2": -1.13, "O11": -1.14, "O16": -1.13, "O25": -1.14}, "homo_lumo_gap_eV": {"r²SCAN+rVV10": 2.23}, "positions_Å": "Ni1 11.02 10.00 10.00; O2 11.62 8.79 11.23; C3 12.84 8.64 11.55; C4 13.02 7.55 12.61; F5 12.34 7.86 13.72; F6 12.56 6.37 12.16; F7 14.31 7.39 12.95; C8 13.93 9.32 11.06; C9 13.78 10.31 10.08; C10 14.97 11.03 9.53; O11 12.66 10.66 9.59; H12 14.92 9.08 11.43; H13 15.87 10.82 10.10; H14 14.78 12.10 9.52; H15 15.12 10.72 8.50; O16 10.41 11.21 8.77; C17 9.19 11.37 8.47; C18 9.01 12.46 7.41; F19 9.51 13.63 7.84; F20 9.65 12.13 6.28; F21 7.72 12.66 7.11; C22 8.09 10.70 8.97; C23 8.25 9.69 9.94; C24 7.06 8.95 10.45; O25 9.37 9.33 10.42; H26 7.11 10.96 8.62; H27 6.13 9.45 10.20; H28 7.14 8.82 11.53; H29 7.05 7.95 10.01"}]}, "notes_on_the_results": {"doubts": ["In the surface with 2 tfac on its Ni atom the ligands come within 2.3 Å of their periodic images, so its energy is that of a crowded layer."]}, "run_times": ["r²SCAN+rVV10 relaxation in our DFT code, with the learned potential PET-MAD choosing the steps, 11 runs (75 to 104 atoms): 393 to 2,568 s each on 32 vCPUs (AMD EPYC, Intel Xeon).", "r²SCAN+rVV10 single point in our DFT code, with a search for lower electronic states, 11 runs (75 to 104 atoms): 410 to 1,336 s each on 32 vCPUs (AMD EPYC, Intel Xeon).", "rev-vdW-DF2 single point in our DFT code, with a search for lower electronic states, 4 runs (75 to 104 atoms): 137 to 344 s each on 32 vCPUs (AMD EPYC, Intel Xeon).", "RPBE single point in our DFT code, with a search for lower electronic states, 4 runs (75 to 104 atoms): 139 to 557 s each on 32 vCPUs (AMD EPYC, Intel Xeon).", "search for low forms with the learned potential PET-MAD and D3(BJ), 3 runs (75 to 104 atoms): 1,270 to 2,710 s each on 16 vCPUs (AMD EPYC, Intel Xeon).", "anneals by molecular dynamics, and relaxations with a learned potential, and not DFT, 3 runs (75 to 104 atoms): 47 to 143 s each on one shared H100.", "search for a molecule's low forms with the learned potential OrbMol-v2, 3 runs (2 to 29 atoms): 16 to 330 s each on 8 vCPUs (AMD EPYC).", "r²SCAN+rVV10 relaxation of a molecule in our DFT code, with the learned potential OrbMol-v2 choosing the steps, 4 runs (2 to 29 atoms): 10 to 394 s each on 16 vCPUs (AMD EPYC, Intel Xeon).", "r²SCAN+rVV10 single point of a molecule in our DFT code, with a search for lower electronic states, 3 runs (15 to 29 atoms): 43 to 184 s each on 16 vCPUs (AMD EPYC).", "rev-vdW-DF2 single point of a molecule in our DFT code, with a search for lower electronic states, 2 runs (15 to 29 atoms): 20 to 120 s each on 16 vCPUs (AMD EPYC, Intel Xeon).", "RPBE single point of a molecule in our DFT code, with a search for lower electronic states, 2 runs (15 to 29 atoms): 10 to 129 s each on 16 vCPUs (AMD EPYC, Intel Xeon).", "r²SCAN+rVV10 single point of a molecule in our DFT code, with a search for lower electronic states (2 atoms): 37 s on 8 vCPUs (AMD EPYC).", "rev-vdW-DF2 single point of a molecule in our DFT code, with a search for lower electronic states (2 atoms): 16 s on 8 vCPUs (AMD EPYC).", "RPBE single point of a molecule in our DFT code, with a search for lower electronic states (2 atoms): 8 s on 8 vCPUs (AMD EPYC).", "r²SCAN+rVV10 single point of the bulk crystal in our DFT code, with a search for lower electronic states (1 atoms): 4 s on 16 vCPUs (AMD EPYC).", "rev-vdW-DF2 single point of the bulk crystal in our DFT code, with a search for lower electronic states (1 atoms): 5 s on 16 vCPUs (AMD EPYC).", "RPBE single point of the bulk crystal in our DFT code, with a search for lower electronic states (1 atoms): 5 s on 16 vCPUs (AMD EPYC)."]}